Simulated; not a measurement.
{"formula": "Er8CoGa3", "space_group": "P6_3mc", "property": "plasma frequency and Fermi velocity", "method": {"name": "r²SCAN", "program": "Our DFT code and BoltzTraP2 26.3.1", "known_error": "In our tests on 28 metals, its plasma frequencies missed the measured ones by 13% in the median and were mostly too high, most of all in the magnets Fe and FeSn, at 1.7 and 2.6 times the measured."}, "notes": ["BoltzTraP2 interpolated the bands from 11200 irreducible k-points. The sums over the Fermi surface are at 300 K, without spin–orbit coupling. The plasma frequency is Drude's, unscreened. All electrons are taken to have one mean free path λ, which isn't calculated. Correlations that make electrons heavier are left out.", "The remaining notes are on the crystal's structure and ground state.", "Er is calculated as trivalent, with its 4f electrons held in the core, so their moment and levels are left out. Its PAW file is pslibrary's, regenerated with an added f projector that was set by agreement with VASP."], "caution": "Some of these results are doubtful; see the notes after them.", "structure": {"cell": {"a": 9.839, "c": 6.839}, "sites": [["Er", "2a", 0, 0, 0], ["Er", "2b", "1/3", "2/3", 0.0975], ["Er", "6c", 0.1731, 0.8269, 0.7786], ["Er", "6c", 0.4634, 0.5366, 0.4781], ["Co", "2b", "1/3", "2/3", 0.7118], ["Ga", "6c", 0.1637, 0.8363, 0.2279]], "relaxed_in": "r²SCAN", "starting_structure": "a calculated one from the Materials Project"}, "values": {"plasma_frequency_eV": 0.23, "rms_fermi_velocity_1e5_m_per_s": 1.83, "resistivity_times_mean_free_path_1e-16_ohm_m2": null, "lowest_plasma_frequency_eV": 0.21, "highest_plasma_frequency_eV": 0.23, "resistivity_times_mean_free_path_along_best_axis_1e-16_ohm_m2": null, "resistivity_times_mean_free_path_along_worst_axis_1e-16_ohm_m2": null}, "ground_state": {"method": "r²SCAN", "program": "our DFT code", "energy_above_hull_meV_per_atom": 0, "magnetic_order_without_4f_moments": "none"}, "notes_on_the_results": {"notes": ["The plasma frequency is 0.23 eV in the ab plane and 0.21 along c, with a root mean square of 0.23. On their own k-mesh, these sums have 0.014 states per eV and atom at the Fermi level.", "The resistivity times λ is 2000 × 10⁻¹⁶ Ω m² in all directions. A product of over 999 isn't given as a value, since it is only rough, and the k-mesh's noise can make it far too low.", "In this method it has few carriers, whose number rests on a slight overlap of the bands, so these figures are only rough.", "The remaining notes are on the crystal's structure and ground state.", "The ground state's bands, in r²SCAN, touch or overlap only slightly, and that functional can close a real gap."]}, "run_times": {"this_property": ["Our DFT code, r²SCAN single point with band energies, 30 runs (24 atoms, 96 k-points): from 28 s (bands at 20 k-points) to 5.7 min (bands at 1,018 k-points) on 16 vCPUs (AMD EPYC), summing to 1.7 h.", "BoltzTraP2, band interpolation and Boltzmann transport, 6 runs (24 atoms, 9 bands): from 2 s (20 irreducible k-points) to 20 s (1,500 irreducible k-points) on 4 vCPUs (Intel Xeon), summing to 35 s.", "BoltzTraP2, band interpolation and Boltzmann transport, 2 runs (24 atoms, 9 bands): 1.9 min (4,116 irreducible k-points) and 14 min (11,200 irreducible k-points) on 32 vCPUs.", "Together these used 36 vCPU-hours."]}}